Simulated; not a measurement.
{"formula": "Ca5Au6In", "space_group": "Immm", "property": "optical response and colour of a metal", "method": {"name": "r²SCAN", "program": "dft", "known_error": "In our tests on 21 metals, its reflectance near 633 nm missed the measured one by 4 percentage points in the median, but by 19 to 28 in copper, TiN and AuAl₂, and in an earlier test by 38 in VN."}, "notes": ["The spectrum is that of independent particles, without local fields or spin–orbit coupling. The free electrons' damping isn't calculated, but taken as 0.1 eV. The transitions between bands are smeared by 0.1 eV, and their lifetimes, which would smooth peaks and dips, are left out.", "A reflectance is a flat surface's at normal incidence, and the colour is that of its mirror reflection in daylight. They and ε are means over polarisations. The film is free-standing and has that mean ε, and the sunlight is AM1.5G. The sphere is far smaller than the wavelength, and a value for a range is a mean over photon energy.", "r²SCAN puts the filled d bands of Au too high, so any transitions from them begin too low, in a true metal by some tenths of an eV.", "The lowest plasmon is taken as the first energy at which ε₁ rises through zero with an ε₂ under 2, or under 5 if that zero is sharp. The strongest peak of energy loss can lie far higher. Over 8 eV ε₁ often grazes zero, so the plasmon can be many eV wide, and another zero could have counted. Its energy hasn't been tested against measurement."], "values": {"unscreened_plasma_energy_of_free_electrons_eV": 4.16, "least_unscreened_plasma_energy_over_polarisations_eV": 3.69, "polarisation_of_plasmon_and_onset": "along b", "lowest_plasmon_eV": 11.09, "interband_onset_eV": null, "reflectance_percent": {"450 nm": 53, "550 nm": 62, "633 nm": 70, "650 nm": 71}, "permittivity_at_633_nm": {"ε1": -11, "ε2": 9.7}, "interband_ε2": {"0.5 eV": 107, "0.75 eV": 65, "1 eV": 38, "1.25 eV": 22, "1.5 eV": 15, "2 eV": 9.0, "3 eV": 6.3, "5 eV": 4.5}, "plasmonic_quality_−ε1/ε2_at_633_nm": 1.1, "colour_CIELAB": {"L*": 83, "a*": 3, "b*": 9, "C*": 10}, "sunlight_absorbed_by_an_opaque_piece_percent": 29, "daylight_through_a_10_nm_film_percent": 42, "width_of_hyperbolic_range_eV": 0.0, "absorption_of_a_small_sphere_in_water_um2_per_um3": {"400 to 700 nm": 31, "700 to 1350 nm": 4.0}, "mean_interband_ε2_from_800_to_2500_nm": 44}, "structure": {"cell": {"a": 5.051, "b": 7.208, "c": 15.039}, "sites": [["Ca", "2a", 0, 0, 0], ["Ca", "4i", 0, 0, 0.3401], ["Ca", "4j", 0.5, 0, 0.1689], ["Au", "4h", 0, 0.2576, 0.5], ["Au", "8l", 0, 0.2484, 0.1668], ["In", "2d", 0.5, 0, 0.5]], "relaxed_in": "r²SCAN", "starting_structure": "a calculated one from the Alexandria database"}, "ground_state": {"method": "r²SCAN", "program": "dft", "energy_above_hull_meV_per_atom": 60, "magnetic_order": "none"}, "notes_on_the_results": {"notes": ["The free electrons' plasma energy is 4.16 eV (3.7 along a, 4.9 along b and 3.8 along c). The plasmon is given for light polarised along b, where the crystal conducts best. That polarisation's ε₁ first rises through zero at 4.62 eV, but with an ε₂ of 3.8 that is too damped to count as a plasmon. With such a loss a zero counts only if its width is under a fifth of its energy, and this one's width is 3.47 eV. The lowest zero that is sharp, or has little loss, is the plasmon at 11.09 eV.", "For light polarised along b, the ε₂ of the transitions between bands is already over 1 at 0.3 eV, the lowest energy that is looked at, so no onset is given. A clear window, in which it stays under 1 just above the plasmon, is looked for only where the plasmon lies under 5 eV.", "Between 0.5 and 5 eV, a small sphere of it in water absorbs with its most prominent peak at 4.28 eV, where its cross-section for each volume is 75 μm² per μm³ and ε is −0.88 + 4.2i for the polarisation that absorbs most. The sphere's plasmon needs ε₁ near −3.5 and a small ε₂.", "From 5.80 eV to 6.22 eV, ε₁ is negative for one polarisation and positive for another, and that is the widest of several such stretches. But to count as hyperbolic it has to be larger in size than ε₂ in both, and no such range is 0.05 eV wide. Within that stretch it comes nearest at 6.14 eV, where ε is −0.04 + 3.3i along a, 0.19 + 3.6i along b and −0.19 + 3.1i along c."]}, "run_times": {"this_property": ["r²SCAN single point with independent-particle optics (12 atoms, 240 k-points, 120-point k-mesh for the optics, 193 bands, k·p interpolation between the k-points): 2.1 min on 4 vCPUs (AMD EPYC)."]}}